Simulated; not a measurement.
{"fragment": "SiH3SiH", "formula": "Si2H4", "face": "tetragonal MoSi₂(112)", "about": "Part of a network of reactions for the thermal atomic layer deposition of MoSi2 on itself. The slab was cut from the crystal at rev-vdW-DF2's lattice (a = 3.215, c = 7.867 Å), and is 8.3 Å thick, with its lowest 57% of atoms held and Si outermost. In rev-vdW-DF2 it had the lowest surface energy of 19 endings of 9 low-index faces that aren't polar, each in its smallest cell, at chemical potentials midway between those of the film's equilibria with its two neighbouring solids. In rev-vdW-DF2's tests of this slab with Cl, CO and an adatom, a finer k-mesh than the energies' moved an energy of adsorption by up to 0.02 eV (1.8%), a wider cell (where the site was the same) by 0.03 eV (2.3%), and more held layers by 0.09 eV (7.4%), where the percentages are of those energies' mean size. Its outer atoms shift off their symmetric places, in patterns that lie within 0.02 eV a cell of one another. The film is taken to be this form of the crystal, though it may grow in another, or be amorphous.", "method": "Plane-wave PAW DFT. rev-vdW-DF2 made the structures and vibrations, from starts that learned potentials proposed, and r²SCAN+rVV10, optB88-vdW and RPBE are single points on those structures. optB88-vdW is close kin to rev-vdW-DF2, so their agreement shows little, and RPBE has no dispersion, so it binds large fragments too weakly. A star marks what is adsorbed. Each fragment is alone in its cell on a clean face, where a film that grows is crowded and rough. Energies are electronic, with no zero-point energy unless they say so. The slab is Mo24Si60, with its lowest 48 atoms held, in a cell of 1.24 nm² by 25 Å, with a dipole correction. Its k-mesh is 2×2 shifted for structures and 3×3 for energies, which are extrapolated from a Gaussian smearing of 0.2 eV. Each energy had a search for lower electronic states. rev-vdW-DF2's also tested for a magnet, and the other methods have spin only where it found one. Free molecules and solids were relaxed in rev-vdW-DF2 too, in cells and meshes of their own, and each method has one cutoff for them and the slab. Atoms count as bonded within 1.22 times the sum of their covalent radii plus 0.1 Å, and hollows of different stacking aren't told apart. Wavenumbers are with the slab held still, so by the reduced mass the stretch of a bond to one of its atoms is too low, by up to about half where that atom is much the lighter.", "search": "The learned potential PET-MAD relaxed 40 starts, which were made by docking it at random sites. It then tried 16 changes to the lowest. Another learned potential relaxed 96 more starts. DFT relaxed 5 of the proposed structures.", "known_errors": ["Against 9 binding energies of H, O and small molecules on Ru, Rh and Ir, derived from measurements, the mean absolute error was 0.33 eV (29% of the mean size) in rev-vdW-DF2, 0.49 (43%) in r²SCAN+rVV10, 0.33 (29%) in optB88-vdW and 0.29 (25%) in RPBE. In rev-vdW-DF2, all of them were too strong. RPBE's error is mostly that of NH₃ and two alkanes, which it binds too weakly or not at all. In rev-vdW-DF2, 7 differences between them of over 0.2 eV (0.61 on average) were 25% off, and 100% had the right sign. So rev-vdW-DF2 missed our pass mark (0.2 eV and 25%, with differences under 50% off and 85% right in sign). Trends between faces are barely tested. No measured case had a halogen, a precursor or a large ligand, or was on Mo or a compound.", "A random 75 early fragments were searched again, about three times as hard and from another seed. In rev-vdW-DF2 that found a state over 0.1 eV lower (3% of a mean formation energy) in 6 of them, by at most 0.8 eV. The larger ones among them had had about 50 to 65 starts on PET-MAD, where later ones have 112."], "first_starts_that_became_something_else_on_PET-MAD": {"SiH3Si* + H*": 1}, "formation_energy_eV": {"reaction": "2 SiH4(g) → SiH3SiH* + 2 H2(g)", "rev-vdW-DF2": -0.78, "r²SCAN+rVV10": -0.84, "optB88-vdW": -0.72, "RPBE": -0.17, "range": "0.67 eV, 107% of their mean size (0.12 eV without RPBE)", "signs": "agree"}, "in_rev-vdW-DF2": {"bonded": "Si to 1 Mo and 1 Si", "bonds_to_the_slab_Å": {"Si1–Si(s)": [2.28], "Si1–Mo(s)": [2.63]}, "own_bonds_Å": {"Si1–H2": 1.5, "Si1–Si3": 2.34, "Si3–H4": 1.5, "Si3–H5": 1.5, "Si3–H6": 1.49}, "bader_charge_e": 0.15, "bader_charges_e": {"Si1": 0.74, "H2": -0.64, "Si3": 1.98, "H4": -0.65, "H5": -0.65, "H6": -0.64}, "work_function_eV": {"clean": 4.58, "with_it": 4.58}, "d_band_centre_of_the_bonded_atoms_when_clean_eV": -0.28, "largest_move_of_a_slab_atom_Å": 0.21, "wavenumbers_cm-1": "40 67 94 121 190 288 443 471 489 518 690 841 899 915 2081 2127 2139 2151", "poses_and_their_eV_above_it_on_the_structures_mesh": [["Si to 1 Mo and 1 Si", 0.0], ["Si to 2 Si", 0.18]], "structure_Å": "Si1 0.00 0.00 1.43; H2 -1.10 0.84 2.02; Si3 1.58 -0.67 3.02; H4 2.34 -1.83 2.45; H5 2.55 0.42 3.32; H6 0.92 -1.09 4.29; Mo(s) 0.62 0.24 -1.12; Si(s) -0.82 -1.67 0.12"}, "run_times": ["a search for a fragment's poses with the learned potential PET-MAD (90 atoms): 222 s on 16 vCPUs (AMD EPYC).", "relaxations with a learned potential, and not DFT (90 atoms): 16 s on one shared H100.", "rev-vdW-DF2 relaxation of a slab, 6 runs (84 to 90 atoms): 23 to 381 s each on 16 vCPUs (AMD EPYC).", "rev-vdW-DF2 single point on a slab, with a search for lower electronic states, 3 runs (84 to 90 atoms): 16 to 213 s each on 16 vCPUs (AMD EPYC).", "r²SCAN+rVV10 single point on a slab, with a search for lower electronic states, 2 runs (84 to 90 atoms): 92 to 122 s each on 16 vCPUs (AMD EPYC).", "optB88-vdW single point on a slab, with a search for lower electronic states, 2 runs (84 to 90 atoms): 29 to 48 s each on 16 vCPUs (AMD EPYC).", "RPBE single point on a slab, with a search for lower electronic states, 2 runs (84 to 90 atoms): 36 to 41 s each on 16 vCPUs (AMD EPYC).", "rev-vdW-DF2 force constants of an adsorbate by finite differences in the DFT code (90 atoms): 376 s on 16 vCPUs (AMD EPYC)."]}